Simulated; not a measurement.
{"title": "Sn dissolved in NiSi", "series": ["Guests in NiSi, between the sites", "Guests in NiSi, on the Ni site", "Guests in NiSi, on the Si site", "Sn in silicides, between the sites", "Sn in silicides, on a metal's site", "Sn in silicides, on a non-metal's site"], "method": "Plane-wave PAW DFT in our DFT code, in a neutral periodic cell of the ideal crystal, of fixed size, at 0 K, with no zero-point energy or spin–orbit coupling. The learned potential PET-MAD-S 1.6 proposed starting structures, and gives none of the values. r²SCAN relaxed them with quicker settings: a 2×2×2 k-mesh, a smearing of 0.2 eV, coarser grids, larger cores for a host's late metals, and plane waves that fade out around 390 eV. r²SCAN's energies are single points at those structures, on a 6×6×6 mesh (interpolated from a coarser one) with that cutoff at 510 eV and a search for lower electronic and magnetic states, and are extrapolated from a smearing of 0.1 eV to none. PBEsol, RPBE and optB86b-vdW gave single points on the coarse mesh, with spin only where r²SCAN has moments and with those structures stretched to each one's own lattice, and take r²SCAN's correction for the mesh.", "definitions": "A solution energy is that of putting one guest atom in the crystal, and is positive where that costs energy. The guest comes from white (β) Sn. A removed host atom goes to a reservoir at either of two limits. Each is where the host meets that pure element (face-centred cubic Ni; diamond-cubic Si) or, if that comes first, where the other element's vacancies cost nothing. Each method has its own limits, which are named as in r²SCAN. These are outer bounds, which ignore antisites, the host's other compounds and any that the guest would form. A relaxation volume is by how much the defect would swell the crystal at a fixed shape (which the bulk modulus also assumes), from the cell's pressure. The strain energy is roughly what that swelling would take off the solution energy, and hasn't been taken off. A route's highest saddle includes the making of any vacancy, and so is its activation energy in equilibrium, along its easiest direction. Routes and sites that aren't listed aren't compared, and may be lower.", "known_errors": "These solution energies haven't been checked against measurements. Interstitials' barriers in compounds haven't been checked against measurements. In compounds, activation energies were on average 51% off the measured ones, and 9 of 10 were too high. That misses our mark for the values. In tests, a final mesh 1.6 times as dense moved 9 solution energies by 0.03 eV on average (0.9% of their size, and 0.06 eV at most). Cells of twice the size moved 15 solution energies by 0.05 eV on average (1.4% of their size, and 0.19 eV at most). VASP in our DFT code's place moved 9 solution energies by 0.01 eV on average (0.3% of their size, and 0.03 eV at most).", "doubts": ["Some of these results are doubtful; see the notes after them."], "host": {"name": "NiSi", "structure": "MnP type", "space_group": "Pnma (62)", "r²SCAN lattice constants, Å": [5.113, 3.343, 5.57], "r²SCAN bulk modulus, GPa": 182, "supercell": "96 sites, at least 11.14 Å from their images", "formation energy, eV per atom": {"r²SCAN": -0.47, "PBEsol": -0.59, "RPBE": -0.46, "optB86b-vdW": -0.49}, "r²SCAN mean Bader charges, e": {"Ni": -0.53, "Si": 0.53}, "r²SCAN chemical potentials, in eV from the pure elements'": {"Ni-rich": {"Ni": 0.0, "Si": -0.95}, "Si-rich": {"Ni": -0.95, "Si": 0.0}}}, "sites": {"on the Ni site": {"solution energy, eV": {"against pure Ni": {"r²SCAN": 4.48, "PBEsol": 4.37, "RPBE": 4.19, "optB86b-vdW": 4.32}, "Ni-rich": {"r²SCAN": 4.48, "PBEsol": 4.37, "RPBE": 4.19, "optB86b-vdW": 4.32}, "Si-rich": {"r²SCAN": 3.54, "PBEsol": 3.19, "RPBE": 3.27, "optB86b-vdW": 3.34}}, "agreement": "r²SCAN, PBEsol, RPBE and optB86b-vdW put its value against pure Ni from 4.19 to 4.48 eV, a spread of 6% of r²SCAN's value.", "in r²SCAN": {"guest's nearest atoms' distances, Å": {"Si": [2.55, 2.58, 2.59, 2.63, 2.64, 2.73], "Ni": [2.61, 2.64, 2.71, 2.71]}, "guest's Bader charge, e": 0.36, "guest's Bader volume, Å³": 16.4, "guest's moment, μB": 0.0, "relaxation volume, Å³": 17.3, "those distances in the perfect crystal, Å": {"Si": [2.26, 2.31, 2.31, 2.36, 2.39, 2.39], "Ni": [2.65, 2.65, 2.69, 2.69]}, "guest's distance from the site, Å": 0.02, "largest move of a host atom, Å": 0.36, "strain energy of the fixed cell, eV": 0.15, "atoms around the guest (x y z from it, Å)": "Si 1.88 0.00 1.73; Si 1.01 1.89 -1.44; Si 1.02 -1.89 -1.44; Ni -2.52 0.00 -0.67; Si -1.76 -1.84 0.67; Si -1.77 1.84 0.67; Ni 2.56 0.00 -0.66; Ni 0.05 1.68 2.12; Ni 0.05 -1.68 2.12; Si -1.05 0.00 -2.52; Ni -0.03 -3.35 -0.01; Ni -0.03 3.35 -0.01"}}, "on the Si site": {"solution energy, eV": {"against pure Si": {"r²SCAN": 1.29, "PBEsol": 1.43, "RPBE": 1.25, "optB86b-vdW": 1.24}, "Ni-rich": {"r²SCAN": 0.34, "PBEsol": 0.25, "RPBE": 0.32, "optB86b-vdW": 0.26}, "Si-rich": {"r²SCAN": 1.29, "PBEsol": 1.43, "RPBE": 1.25, "optB86b-vdW": 1.24}}, "agreement": "r²SCAN, PBEsol, RPBE and optB86b-vdW put its value against pure Si from 1.24 to 1.43 eV, a spread of 15% of r²SCAN's value.", "in r²SCAN": {"guest's nearest atoms' distances, Å": {"Ni": [2.44, 2.45, 2.45, 2.49, 2.49, 2.54], "Si": [2.77, 2.78, 3.08, 3.14]}, "guest's Bader charge, e": 0.6, "guest's Bader volume, Å³": 15.5, "guest's moment, μB": 0.0, "relaxation volume, Å³": 9.8, "those distances in the perfect crystal, Å": {"Ni": [2.26, 2.31, 2.31, 2.36, 2.39, 2.39], "Si": [2.65, 2.65]}, "guest's distance from the site, Å": 0.1, "largest move of a host atom, Å": 0.18, "strain energy of the fixed cell, eV": 0.05, "atoms around the guest (x y z from it, Å)": "Ni -1.73 0.00 1.72; Ni 1.06 1.82 -1.25; Ni 1.06 -1.82 -1.25; Ni -1.65 1.79 -0.53; Ni -1.65 -1.79 -0.53; Ni 0.95 0.00 2.35; Si 1.92 1.70 1.05; Si 1.92 -1.71 1.04; Si -2.53 0.00 -1.75; Si 2.60 -0.01 -1.77; Si -0.68 1.70 -2.70; Si -0.68 -1.70 -2.70; Si 0.04 3.35 0.11; Si 0.04 -3.35 0.10; Ni 0.92 0.00 -3.28; Si -0.68 1.66 2.90; Si -0.68 -1.67 2.90"}}, "added, as an interstitial": {"solution energy, eV": {"r²SCAN": 4.33, "PBEsol": 4.22, "RPBE": 4.07, "optB86b-vdW": 4.21}, "agreement": "r²SCAN, PBEsol, RPBE and optB86b-vdW put it from 4.07 to 4.33 eV, a spread of 6% of r²SCAN's value.", "in r²SCAN": {"form": "The guest is on a site of Ni, 0.08 Å from its centre. An atom of Ni (2.4 Å from the guest) lies off the sites, 2.19 Å from an atom of Si.", "guest's nearest atoms' distances, Å": {"Ni": [2.45, 2.63, 2.65, 2.65, 2.77], "Si": [2.54, 2.6, 2.6, 2.77, 2.78, 2.9]}, "guest's Bader charge, e": 0.51, "guest's Bader volume, Å³": 16.0, "guest's moment, μB": 0.0, "relaxation volume, Å³": 28.5, "atoms around the guest (x y z from it, Å)": "Ni -1.00 0.00 2.23; Si -1.93 0.00 -1.65; Si 1.75 1.84 -0.58; Si 1.75 -1.84 -0.58; Ni 2.52 0.00 0.74; Ni -0.08 -1.70 -2.03; Ni -0.08 1.70 -2.03; Si -1.04 -2.07 1.53; Ni -2.71 0.01 0.61; Si -1.04 2.07 1.53; Si 1.16 0.00 2.66; Ni 0.02 3.37 0.06; Ni 0.02 -3.37 0.06; Si 0.88 0.00 -3.30", "strain energy of the fixed cell, eV": 0.4}}}, "compared": {"Ni-rich": {"lowest of these sites": {"r²SCAN": "Si site", "PBEsol": "Si site", "RPBE": "Si site", "optB86b-vdW": "Si site"}, "each route's highest saddle over the guest on its lowest site, eV": {"as an interstitial": {"r²SCAN": 5.73, "PBEsol": 5.6, "RPBE": 5.3, "optB86b-vdW": 5.59}, "by Si vacancies": {"r²SCAN": 1.85, "PBEsol": 2.16, "RPBE": 1.62, "optB86b-vdW": 1.93}}, "lowest of these routes": {"r²SCAN": "by Si vacancies", "PBEsol": "by Si vacancies", "RPBE": "by Si vacancies", "optB86b-vdW": "by Si vacancies"}}, "Si-rich": {"lowest of these sites": {"r²SCAN": "Si site", "PBEsol": "Si site", "RPBE": "Si site", "optB86b-vdW": "Si site"}, "each route's highest saddle over the guest on its lowest site, eV": {"as an interstitial": {"r²SCAN": 4.78, "PBEsol": 4.42, "RPBE": 4.38, "optB86b-vdW": 4.61}, "by Si vacancies": {"r²SCAN": 2.79, "PBEsol": 3.34, "RPBE": 2.55, "optB86b-vdW": 2.91}}, "lowest of these routes": {"r²SCAN": "by Si vacancies", "PBEsol": "by Si vacancies", "RPBE": "by Si vacancies", "optB86b-vdW": "by Si vacancies"}}}, "notes_on_the_results": {"doubts": ["The route by Si vacancies has doubts, which its own record lists."]}, "run_times": ["r²SCAN relaxation of the perfect supercell, in our DFT code (96 atoms): 26 s on 16 vCPUs (AMD EPYC).", "r²SCAN single points at the full cutoff, on the fine mesh with a search for lower electronic states, and on the coarse mesh, in our DFT code, 8 runs (96 to 97 atoms): 625 to 1,017 s each on 16 vCPUs (AMD EPYC, Intel Xeon).", "single points in PBEsol, RPBE, optB86b-vdW, in our DFT code, 4 runs (96 to 97 atoms): 66 to 396 s each on 8 vCPUs (AMD EPYC).", "relaxations of a reference crystal or molecule in each functional, in our DFT code, 8 runs (1 to 8 atoms): 6 to 66 s each on 8 vCPUs (AMD EPYC).", "a search for single sites' forms with the learned potential PET-MAD-S 1.6, which only proposes structures, 2 runs (96 atoms): 54 to 87 s each on 4 vCPUs (AMD EPYC).", "r²SCAN relaxations of one site, in our DFT code, 2 runs (96 atoms): 36 to 65 s each on 8 vCPUs (AMD EPYC).", "a search for forms and paths with the learned potential PET-MAD-S 1.6, which only proposes structures, 2 runs (97 atoms): 1,534 to 2,684 s each on 8 vCPUs (AMD EPYC, Intel Xeon).", "a stretch of the search for the lowest path, which is many r²SCAN relaxations and elastic bands, in our DFT code, 5 runs (97 atoms): 363 to 2,768 s each on 16 vCPUs (AMD EPYC, Intel Xeon)."]}